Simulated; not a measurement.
{"formula": "Sr2CaPt2", "space_group": "P4/mbm", "property": "orbital make-up of the electronic states", "method": {"name": "r²SCAN, with Löwdin's projections of the states", "program": "our DFT code", "known_error": "In our tests on 61 crystals, our DFT code and VASP agreed within 0.05 eV on a centre and 1 point on a share nine times in ten, but another choice of orbitals often changes a share by 10 to 60% of itself, and typically moves a centre by 0.1 eV, or by 0.3 for an early metal's d and 0.7 for a metal's p."}, "notes": ["Our DFT code projects the states on free atoms' orbitals, made orthogonal by Löwdin's method, and our own script averages over energy, so counts and shares are approximate.", "A shell's centre is the mean energy of the middle 80% of its filled states, over all its element's atoms, and its marks are the means around their 10% and 90% points. Its count includes its share of the bonds, so a formally empty shell has one too.", "Energies are from the Fermi level, and states are counted down to −12 eV. A shell may have gaps between its marks, so its centre is a mean and needn't be a level. Weight in a distant band can pull a mark far out, and the centre too.", "Densities of states are of both spins, and are converged to about 5%, except beside narrow peaks and in dips. Those at the Fermi level are averaged over about 0.1 eV, so beside a steep edge they take in its tail.", "The rest of the states lies in shells that aren't named, such as most elements' outer s, or in no orbital, as between the atoms. Most metals' empty p shells aren't projected on, so their neighbours' counts and shares take in part of that weight.", "The empty d shells of Sr and Ca are projected on for the shares, and not for the counts.", "The d shells of Sr and Ca are wide enough to take in part of the neighbours' states, so their weight at the Fermi level can be too high.", "These states are calculated without spin–orbit coupling, which would split Pt 5d."], "structure": {"cell": {"a": 7.863, "c": 4.434}, "sites": [["Sr", "4g", 0.1659, 0.6659, 0], ["Ca", "2b", 0, 0, 0.5], ["Pt", "4h", 0.3743, 0.8743, 0.5]], "relaxed_in": "r²SCAN", "starting_structure": "a calculated one from the Alexandria database"}, "values": {"filled_shells": {"Pt 5d": {"electrons_per_atom": 9.5, "centre_eV": -2.71, "lower_mark_eV": -3.4, "upper_mark_eV": -1.8}}, "states_at_the_fermi_level_per_eV_per_atom": 0.2, "mean_states_per_eV_per_atom_in_ranges_from_the_fermi_level": {"−1.5 to 0 eV": 0.43, "−0.3 to 0 eV": 0.2, "0 to 0.3 eV": 0.41, "0 to 1.5 eV": 0.61}, "shares_at_the_fermi_level_percent": {"Sr 4d": 38, "Ca 3d": 15, "Pt 5d": 13, "the rest": 34}, "states_at_the_fermi_level_per_eV_per_atom_of_its_element": {"Sr 4d": 0.19, "Ca 3d": 0.15, "Pt 5d": 0.064}}, "ground_state": {"method": "r²SCAN", "program": "our DFT code", "energy_above_hull_meV_per_atom": 42, "magnetic_order": "none"}, "notes_on_the_results": {"notes": ["Within 1.5 eV of the Fermi level the density of states, per eV and atom and averaged over about 0.1 eV, is highest (0.94) at the upper end of that range. Within 1.5 eV of the Fermi level it is lowest (0.16) at −0.05 eV."]}, "run_times": {"this_property": ["Our DFT code, r²SCAN single point with density of states, 2 runs (10 atoms, 200 k-points, 1,215-point k-mesh for the density of states): 20 s each on 16 vCPUs (AMD EPYC).", "Of these, the runs added for the analysis of the shells (methods run: r²SCAN) used 5.3 vCPU-minutes.", "Of these, the runs added for the analysis of the Fermi level (methods run: r²SCAN) used 5.3 vCPU-minutes.", "A calculation may also rest on runs that weren't added for it."]}}